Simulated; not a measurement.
{"formula": "Rb2Cu2TiS4", "space_group": "P4_2/mcm", "property": "the gap in a hybrid whose exact exchange follows the crystal's screening at every distance", "method": {"name": "a range-separated dielectric-dependent hybrid, starting from the crystal as relaxed in r²SCAN", "program": "dft", "run_in": "DD-RSH-CAM with spin–orbit coupling", "in_general": "DD-RSH-CAM (Chen et al., 2018, Phys. Rev. Materials 2, 073803) has full exact exchange at short range, and at long range a share 1/ε∞, by r²SCAN. Elements beyond Ni bring spin–orbit coupling, except beside some lanthanides. Zero-point motion is omitted. On 37 semiconductors without O or Cu, at measured cells, its mean error was 0.16 eV, and plain HSE06's 0.22. Many oxides' gaps are 0.5 to 1 eV too wide. The DFT code gives the permittivity, the screening and the levels. Our own scripts fit the range, and find the band edges, taking levels between the k-mesh's points from a like hybrid of shorter range.", "caveats": ["Where a band edge is made of d levels whose shell isn't full, DD-RSH-CAM's gap can be far too wide: by 1 to 3 eV in the monoxides from MnO to NiO (Liu et al., 2020, J. Phys.: Condens. Matter 32, 015502). In our tests it is 0.7 eV too wide in TiO₂, whose shell is empty, and in LiCoO₂, whose cobalt has no moment, it is 6.5 eV where HSE06 gives 4.2. In our tests DD-RSH-CAM gives Cu₂O its measured gap, but makes those of CuCl, CuBr and CuI 0.5 to 0.8 eV too wide."]}, "notes": ["The DFT code calculated the crystal as relaxed in r²SCAN, with no atom moved, and made its orbitals self-consistent in the dielectric-dependent hybrid DD-RSH-CAM. Here its share of exact exchange falls from 100% at short range to 20.2% at long range, and the rest is PBE's. The share is half way down when two electrons are 0.38 Å apart.", "Where a band edge is made of d levels whose shell isn't full, DD-RSH-CAM's gap can be far too wide: by 1 to 3 eV in the monoxides from MnO to NiO (Liu et al., 2020, J. Phys.: Condens. Matter 32, 015502). In our tests it is 0.7 eV too wide in TiO₂, whose shell is empty, and in LiCoO₂, whose cobalt has no moment, it is 6.5 eV where HSE06 gives 4.2. In our tests DD-RSH-CAM gives Cu₂O its measured gap, but makes those of CuCl, CuBr and CuI 0.5 to 0.8 eV too wide."], "values": {"band_gap_by_DD-RSH-CAM_in_eV": 3.59, "excess_of_the_least_direct_gap_over_the_band_gap_by_DD-RSH-CAM_in_eV": 0.37, "electronic_permittivity_by_r²SCAN": 4.96, "inverse_range_of_the_screening_in_Å⁻¹": 1.26}, "structure": {"cell": {"a": 5.591, "c": 13.294}, "sites": [["Rb", "4i", 0.2611, 0.2611, 0], ["Cu", "4e", 0, 0.5, 0.25], ["Ti", "2b", 0, 0, 0.25], ["S", "8o", 0.2387, 0.2387, 0.3454]], "relaxed_in": "r²SCAN", "starting_structure": "a measured one from the Crystallography Open Database"}, "notes_on_the_results": {"notes": ["The share at long range is the inverse of the electronic permittivity, which by perturbation theory in r²SCAN is 4.96, the mean of the principal values 3.97, 5.46 and 5.46.", "The inverse range, μ = 1.26 Å⁻¹, is fitted to the screening, as calculated at 1730 wavevectors in the random-phase approximation on r²SCAN's bands.", "Band gap in DD-RSH-CAM, with spin–orbit coupling: 3.59 eV, indirect, from M to Γ. The least direct gap is 3.95 eV, at X. Without the coupling the band gap is the same. The change that the coupling makes was found on a coarser k-mesh."]}, "run_times": {"this_calculation": ["r²SCAN DFPT permittivity and Born charges with their ground state (18 atoms, 32 k-points, further k-points of its own for the field's response): 22 s on 16 vCPUs (AMD EPYC).", "RPA@r²SCAN dielectric matrix at one q-point with its ground state (18 atoms, 2 k-points, 1,734 empty bands, 150 eV screening cutoff): 63 s on 16 vCPUs (AMD EPYC).", "DD-RSH-CAM single point, 2 runs (18 atoms): 58 s (18 k-points) and 67 s (32 k-points) on 16 vCPUs (AMD EPYC).", "DD-RSH-CAM's screened stand-in single point with band energies, 2 runs (18 atoms): 68 s (32 k-points, bands at 1 k-point) and 80 s (18 k-points, bands at 5 k-points) on 16 vCPUs (AMD EPYC).", "r²SCAN+SOC single point with band energies (18 atoms, 16 k-points, with a search for the band edges over many further k-points): 19 s on 16 vCPUs (AMD EPYC).", "DD-RSH-CAM+SOC single point (18 atoms, 18 k-points): 5.8 min on 16 vCPUs (AMD EPYC).", "DD-RSH-CAM's screened stand-in+SOC single point with band energies (18 atoms, 18 k-points, bands at 2 k-points): 12 min on 16 vCPUs (Intel Xeon).", "Together these used 6.4 vCPU-hours."]}}